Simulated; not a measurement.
{"formula": "MgPd6Ga5", "space_group": "Cmmm", "property": "optical response and colour of a metal", "method": {"name": "r²SCAN", "program": "dft", "known_error": "In our tests on 21 metals, its reflectance near 633 nm missed the measured one by 4 percentage points in the median, but by 19 to 28 in copper, TiN and AuAl₂, and in an earlier test by 38 in VN."}, "notes": ["The spectrum is that of independent particles, without local fields or spin–orbit coupling. The free electrons' damping isn't calculated, but taken as 0.1 eV. The transitions between bands are smeared by 0.1 eV, and their lifetimes, which would smooth peaks and dips, are left out.", "A reflectance is a flat surface's at normal incidence, and the colour is that of its mirror reflection in daylight. They and ε are means over polarisations. The film is free-standing and has that mean ε, and the sunlight is AM1.5G. The sphere is far smaller than the wavelength, and a value for a range is a mean over photon energy.", "The lowest plasmon is taken as the first energy at which ε₁ rises through zero with an ε₂ under 2, or under 5 if that zero is sharp. The strongest peak of energy loss can lie far higher. Over 8 eV ε₁ often grazes zero, so the plasmon can be many eV wide, and another zero could have counted. Its energy hasn't been tested against measurement."], "structure": {"cell": {"a": 4.365, "b": 13.12, "c": 6.14}, "sites": [["Mg", "2a", 0, 0, 0], ["Pd", "4l", 0, 0.5, 0.2611], ["Pd", "8n", 0, 0.1733, 0.2524], ["Ga", "2d", 0, 0, 0.5], ["Ga", "4i", 0, 0.3392, 0], ["Ga", "4j", 0, 0.3359, 0.5]], "relaxed_in": "r²SCAN", "starting_structure": "a calculated one from the Alexandria database"}, "values": {"unscreened_plasma_energy_of_free_electrons_eV": 6.88, "least_unscreened_plasma_energy_over_polarisations_eV": 6.66, "polarisation_of_plasmon_and_onset": "none, as they are those of the mean ε", "lowest_plasmon_eV": 13.21, "interband_onset_eV": null, "reflectance_percent": {"450 nm": 35, "550 nm": 47, "633 nm": 69, "650 nm": 73}, "permittivity_at_633_nm": {"ε1": -7.1, "ε2": 4.9}, "interband_ε2": {"0.5 eV": 70, "0.75 eV": 21, "1 eV": 8.7, "1.25 eV": 5.6, "1.5 eV": 4.8, "2 eV": 4.4, "3 eV": 7.5, "5 eV": 7.5}, "plasmonic_quality_−ε1/ε2_at_633_nm": 1.5, "colour_CIELAB": {"L*": 76, "a*": 10, "b*": 16, "C*": 19}, "sunlight_absorbed_by_an_opaque_piece_percent": 28, "daylight_through_a_10_nm_film_percent": 53, "width_of_hyperbolic_range_eV": 0.0, "absorption_of_a_small_sphere_in_water_um2_per_um3": {"400 to 700 nm": 32, "700 to 1350 nm": 2.7}, "mean_interband_ε2_from_800_to_2500_nm": 16}, "ground_state": {"method": "r²SCAN", "program": "dft", "energy_above_hull_meV_per_atom": 56, "magnetic_order": "none"}, "notes_on_the_results": {"notes": ["The free electrons' plasma energy is 6.88 eV (7.3 along a, 6.7 along b and 6.7 along c). The mean ε₁ first rises through zero at 2.69 eV, but with an ε₂ of 6.9 that is too damped to count as a plasmon. The lowest zero that is sharp, or has little loss, is the plasmon at 13.21 eV.", "Up to 8 eV, the mean ε₂ of the transitions between bands has a local peak of 8.5 at 6.0 eV. It is already over 1 at 0.3 eV, the lowest energy that is looked at, so no onset is given. A clear window, in which it stays under 1 just above the plasmon, is looked for only where the plasmon lies under 5 eV.", "At 633 nm, depending on the polarisation, it reflects 71% along a, 70% along b and 67% along c, a contrast of 5 points by the unrounded values.", "Between 0.5 and 5 eV, a small sphere of it in water absorbs with its most prominent peak at 2.15 eV, where its cross-section for each volume is 41 μm² per μm³ and ε is −4.2 + 5.1i for the polarisation that absorbs most. The sphere's plasmon needs ε₁ near −3.5 and a small ε₂.", "From 6.20 eV to 6.37 eV, ε₁ is negative for one polarisation and positive for another, and that is the widest of several such stretches. But to count as hyperbolic it has to be larger in size than ε₂ in both, and no such range is 0.05 eV wide. Within that stretch it comes nearest at 6.28 eV, where ε is −0.29 + 7.2i along a, 0.03 + 7.5i along b and 0.08 + 7.4i along c.", "The remaining notes are on the crystal's structure and ground state.", "The crystal's relaxation began in space group P2/m with 12 atoms in the primitive cell, and ended within 0.03 Å of the higher symmetry of space group Cmmm."]}, "run_times": {"this_property": ["r²SCAN single point with independent-particle optics (12 atoms, 320 k-points, 80-point k-mesh for the optics, 179 bands, k·p interpolation between the k-points): 3.5 min on 4 vCPUs (AMD EPYC)."]}}